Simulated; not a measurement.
{"formula": "CsPdS", "space_group": "C2/m", "property": "Bader charges", "method": {"name": "r²SCAN+rVV10, with Bader's analysis of the density", "program": "our DFT code", "known_error": "In our tests on over 100 crystals, our DFT code's and VASP's mean charges of an element differed by 0.01 e in the median, and by about 0.3 e at most, in perchlorates, where our DFT code's match a calculation with all the electrons."}, "notes": ["A Bader charge is not an oxidation state: in a salt it's usually smaller, and in an alloy it also counts how the atoms share the space.", "Our own script averages the atoms' charges, and gives any maximum of the density on a bond between two like atoms of a non-metal or metalloid to those atoms.", "Electrons between the atoms, as in an electride, count as an atom's unless the density has a maximum there."], "values": {"mean_charges_e": {"Cs": 0.77, "Pd": 0.04, "S": -0.81}, "mean_basin_volumes_Å3": {"Cs": 36.8, "Pd": 21.2, "S": 28.7}}, "structure": {"cell": {"a": 12.954, "b": 4.254, "c": 6.56, "beta": 106.45}, "sites": [["Cs", "4i", 0.0972, 0, 0.3068], ["Pd", "4i", 0.2035, 0, 0.8874], ["S", "4i", 0.361, 0, 0.2153]], "relaxed_in": "r²SCAN+rVV10", "starting_structure": "a calculated one from the Alexandria database"}, "ground_state": {"method": "r²SCAN+rVV10", "program": "our DFT code", "energy_above_hull_meV_per_atom": 58, "magnetic_order": "none"}, "notes_on_the_results": {"notes": ["The remaining notes are on the crystal's structure and ground state.", "The crystal's relaxation began in space group P-1 with 6 atoms in the primitive cell, and ended within 0.03 Å of the higher symmetry of space group C2/m."]}, "run_times": {"this_property": ["Our DFT code, r²SCAN+rVV10 single point with Bader charges (6 atoms, 560 k-points): 28 s on 16 vCPUs (Intel Xeon)."]}}